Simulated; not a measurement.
{"formula": "K2PbUBr8", "space_group": "P2/m", "property": "relaxed structure and formation energy", "method": {"name": "r²SCAN+U (U = 1 eV on uranium)", "program": "dft", "known_error": "On oxides and halides of Ce and uranium in our tests, it missed measured formation enthalpies by 0.04 eV per atom on average."}, "notes": ["A learned potential took the relaxation's first steps, and DFT finished it. No distortion of lower symmetry was looked for, except any that an order of spins or orbitals brings, so the crystal may be unstable against one.", "The values with spin–orbit coupling rest on a further run, with no atom moved and the spins started along c. All the others leave it out. Without spin–orbit coupling, the formation energy of a compound of Pb or Bi is probably too low.", "The hull is built from a list of measured and predicted phases of these elements, in the same method. Most of those were relaxed by a learned potential and then loosely by DFT, which in a few left the potential's cell as it was.", "The energies of the metals with a U, and of O₂, F₂ and Cl₂, each have a shift that is fitted to measured formation enthalpies.", "A label such as Br1 counts that element's sites, in the structure's order.", "Our list of phases has no other structure of this formula, so none was compared.", "The moments on uranium are the spins alone, without the orbital moment, which opposes the spin and is usually as large or larger. The real moments on uranium, and their order, may be quite different, or they may vanish.", "Uranium has no stable isotope, so this crystal is radioactive.", "The formation energy isn't corrected for spin–orbit coupling.", "In our tests on UO₂, CeO₂ and CeF₃, the gap in r²SCAN+U was about 1 to 3 eV too narrow (against the measured gaps in Chen and Kaltsoyannis, J. Phys. Chem. C 126, 11426, 2022; Lukens et al., Chemical Science, 2023; and Itoh et al., Journal of Luminescence, 2009).", "r²SCAN+U can choose the wrong magnetic order, or give one to a crystal that really has none."], "caution": "Some of these results are doubtful; see the notes after them.", "values": {"formation_energy_eV_per_atom": -1.581, "energy_above_hull_meV_per_atom": 64, "band_gap_eV": 1.24, "gap_is_direct": false, "least_direct_gap_eV": 1.28, "density_g_per_cm3": 4.05, "volume_Å3_per_atom": 39.7, "magnetic_order": "ferromagnetic", "kind_of_order_is_decided_in_this_method": false, "net_moment_μB_per_formula_unit": 2.0, "band_gap_with_spin_orbit_eV": 1.27, "dimensions_of_bonding": 3, "is_polar": false, "nearest_neighbours_Å": {"U–Br": 2.79, "Pb–Br": 2.91, "K–Br": 3.15}, "neighbours": {"K": "6 Br (2 at 3.15, 2 at 3.28 and 2 at 3.41 Å) [KBr₆ octahedron, angles 84 to 97°]", "Pb": "6 Br (2 at 2.91 and 4 at 3.15 Å) [PbBr₆ octahedron, angles 75 to 105°]", "U": "6 Br (2 at 2.79 and 4 at 2.80 Å) [UBr₆ octahedron, angles 86 to 94°]", "Br1": "1 Pb at 2.91 Å and 2 K at 3.15 Å", "Br2": "1 U at 2.79 Å and 2 K at 3.28 Å", "Br3": "1 U at 2.80 Å, 1 Pb at 3.15 Å and 1 K at 3.41 Å"}, "lowest_mixture_of_other_formulas": [{"formula": "K2UBr6", "space_group": "P2_1/c", "share_of_atoms": 0.75, "formation_energy_eV_per_atom": -1.836, "structure_is_from": "Alexandria"}, {"formula": "PbBr2", "space_group": "C2/c", "share_of_atoms": 0.25, "formation_energy_eV_per_atom": -1.07, "structure_is_from": "our own calculations"}], "energy_above_that_mixture_meV_per_atom": 64}, "structure": {"cell": {"a": 6.834, "b": 9.098, "c": 7.667, "beta": 91.7}, "sites": [["K", "2i", 0, 0.2481, 0], ["Pb", "1g", 0.5, 0, 0.5], ["U", "1h", 0.5, 0.5, 0.5], ["Br", "2m", 0.2535, 0, 0.1839], ["Br", "2n", 0.2754, 0.5, 0.1901], ["Br", "4o", 0.2666, 0.2751, 0.6324]], "relaxed_in": "r²SCAN+U (U = 1 eV on uranium)", "before_relaxation": {"source": "a calculated one from the Alexandria database", "space_group": "P2/m", "cell": {"a": 7.104, "b": 9.186, "c": 7.61, "beta": 92.75}, "sites": [["K", "2i", 0, 0.246, 0], ["Pb", "1g", 0.5, 0, 0.5], ["U", "1h", 0.5, 0.5, 0.5], ["Br", "2m", 0.2584, 0, 0.1767], ["Br", "2n", 0.2821, 0.5, 0.1884], ["Br", "4o", 0.2762, 0.2757, 0.6314]]}}, "notes_on_the_results": {"notes": ["The lowest orders that were compared lie within 1 meV per magnetic atom of each other, so in this method the crystal would order only below about 10 K, if at all, unless other pairs of spins couple more strongly.", "Through its 6 Br, Pb shares edges with 2 U. Through its 6 Br, U shares edges with 2 Pb. That count leaves out K.", "The formation energy is relative to bcc K, fcc Pb, uranium's fitted energy and solid Br₂.", "The PbBr₂ in the mixture lies 8 meV per atom below a measured form, which is in space group Pnma (COD 9009196).", "The magnetic order is undecided, since the lowest states are too close to rank with confidence.", "Occupations of the f shells' natural orbitals, out of 1 for each spin, with U = 1 eV on uranium: U, majority 1.00 × 2, 0.14, 0.13, 0.09, 0.06, 0.00 and minority 0.10, 0.09, 0.08, 0.04, 0.03 × 2, 0.00. These 5f orbitals are found without spin–orbit coupling, which would mix them, so the real states are combinations of them.", "The electrons with a U may settle in several states, and this is the lowest that a search found in this cell.", "The band gap is indirect, from the zone-boundary point k = (0.5, 0.5, 0) to Γ. Both edges of the gap belong to the majority spin. The least direct gap within one spin lies at the zone-boundary point k = (0.5, 0.5, 0). Here k is in the reciprocal axes of the conventional cell."]}, "run_times": {"relaxation_and_ground_state": ["The learned potential PET-OMat, first guess at the structure, which DFT may not use (12 atoms): 10 s on 4 vCPUs (Intel Xeon).", "r²SCAN+U single point, 14 runs: from 22 s (12 atoms, 16 k-points, light settings) to 4.7 min (12 atoms, 24 k-points, spin-polarised) on 4 vCPUs (Intel Xeon), summing to 14 min.", "r²SCAN+U search for the lowest filling of the orbitals, 2 runs (12 atoms, spin-polarised, light settings): 23 s (6 k-points) and 35 s (8 k-points) on 4 vCPUs (Intel Xeon).", "r²SCAN+U relaxation, 4 runs (spin-polarised): from 94 s (12 atoms, 90 k-points, 2 steps) to 4.3 min (12 atoms, 24 k-points, 13 steps) on 16 vCPUs (Intel Xeon), summing to 11 min.", "r²SCAN+U single point with band energies, 3 runs (12 atoms, spin-polarised): from 19 s (16 k-points, bands at 14 k-points) to 58 s (96 k-points, bands at 65 k-points) on 16 vCPUs (Intel Xeon), summing to 2.0 min.", "r²SCAN+U+SOC single point with band energies (12 atoms, 16 k-points, bands at 14 k-points): 4.1 min on 16 vCPUs (Intel Xeon).", "Together these used 5.6 vCPU-hours."]}}